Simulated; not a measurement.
{"formula": "Sc4SnGe2", "space_group": "I-42d", "property": "Mössbauer parameters", "of": {"nucleus": "119Sn"}, "method": {"name": "r²SCAN", "program": "dft", "known_error": "In our tests its isomer shifts missed 27 measured ones by 0.12 mm/s on average, and its splittings were typically a quarter off, and too large for tin(II)."}, "notes": ["The parameters are for atoms at rest. Velocities are for the γ ray of 23.87 keV. The splitting has the sign of eQVzz, for the excited level's tabulated quadrupole moment Q of −132 mb (Stone, IAEA, INDC(NDS)-0833, 2021).", "The isomer shift is against CaSnO₃ or SnO₂, from the density at the nucleus by a straight line that is fitted to the measured shifts of 27 sites. How well it ranks similar crystals hasn't been tested.", "Spin–orbit coupling is left out, which can move the gradients at and beside Sn. In our tests it moved some heavy elements' by next to nothing, and Bi's in Bi₂Se₃ by over half."], "values": {"sites": {"Sn": {"isomer_shift_mm_per_s": 1.87, "quadrupole_splitting_mm_per_s": -0.49, "Vzz_1e21_V_per_m2": 5.88, "asymmetry": 0, "Vzz_axis": "along c"}}}, "structure": {"cell": {"a": 8.465, "c": 8.351}, "sites": [["Sc", "16e", 0.0709, 0.1745, 0.3133], ["Sn", "4a", 0, 0, 0], ["Ge", "8d", 0.3706, 0.25, 0.125]], "relaxed_in": "r²SCAN", "starting_structure": "a calculated one from the Alexandria database"}, "ground_state": {"method": "r²SCAN", "program": "dft", "energy_above_hull_meV_per_atom": 29, "magnetic_order": "none"}, "notes_on_the_results": {"notes": ["By Löwdin's projections, Sn's valence shell holds 1.43 s and 3.46 p electrons, of which the p orbital along the axis of Vzz holds 1.14 electrons, and the two across it 1.16 each on average. These counts move charge from anions to cations, so they compare only between sites with like neighbours, and to about 0.03 electron. In our tests an imbalance of under 0.2 electron followed the gradient poorly. In a few test crystals an s electron was worth about +3.6 mm/s of shift, and a p electron −0.4."]}, "run_times": {"this_property": ["r²SCAN single point with electric field gradients (14 atoms, 9×9×9 k-mesh): 19 s on 16 vCPUs (AMD EPYC).", "r²SCAN single point with electric field gradients (14 atoms, 7×7×7 k-mesh): 37 s on 4 vCPUs (AMD EPYC).", "r²SCAN single point (14 atoms, 7×7×7 k-mesh): 59 s on 4 vCPUs (AMD EPYC).", "Together these used 11 vCPU-minutes."]}}